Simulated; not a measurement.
{"formula": "SrSeF6", "space_group": "R-3m", "property": "large polarons", "method": {"name": "r²SCAN, by Fröhlich's model and Feynman's solution of it, from the band masses, the Born charges and the vibrations at Γ", "program": "dft", "known_error": "In our tests on six simple semiconductors and halides, the electrons' coupling lay within 20% of the value that follows from measurements in five (listed by Devreese, arXiv:cond-mat/0004497) and was half of it in CuCl (whose measured phonon we took from memory), and holes, edges of d or f bands and compounds of Pb, Bi or Po weren't tested."}, "notes": ["The remaining notes are on the crystal's structure and ground state.", "The gap of a halide in r²SCAN is typically 25 to 35% too narrow, by our tests."], "values": {"electron_frohlich_coupling": null, "electron_polaron_binding_meV": null, "electron_polaron_mass_m_e": null, "hole_frohlich_coupling": null, "hole_polaron_binding_meV": null, "hole_polaron_mass_m_e": null, "mean_longitudinal_polar_phonon_meV": null}, "structure": {"cell": {"a": 7.254, "c": 7.093}, "sites": [["Sr", "3a", 0, 0, 0], ["Se", "3b", 0, 0, 0.5], ["F", "18h", 0.1203, 0.8797, 0.6714]], "relaxed_in": "r²SCAN", "starting_structure": "a calculated one from the Alexandria database"}, "ground_state": {"method": "r²SCAN", "program": "dft", "energy_above_hull_meV_per_atom": 93, "magnetic_order": "none"}, "notes_on_the_results": {"notes": ["A vibration at Γ is imaginary, at 147i cm⁻¹, so the crystal would distort. That vibration's kinetic energy is 95% F. The model can't be solved with that vibration. ε∞, which doesn't depend on the vibrations, is 2.74.", "The remaining notes are on the crystal's structure and ground state.", "The crystal's relaxation began in space group C2/m with 8 atoms in the primitive cell, and ended within 0.03 Å of the higher symmetry of space group R-3m."]}, "run_times": {"this_property": ["r²SCAN DFPT Γ-point phonons, permittivity and Born charges with their ground state (8 atoms, 96 k-points, further k-points of its own for the field's response): 11 s on 16 vCPUs (AMD EPYC).", "r²SCAN single point with band energies, 6 runs (8 atoms, 96 k-points): from 6 s (bands at 1 k-point) to 11 s (bands at 197 k-points) on 4 vCPUs (Intel Xeon), summing to 48 s.", "Together these used 6.1 vCPU-minutes."]}}